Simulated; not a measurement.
{"formula": "TaNi4Rh", "space_group": "F-43m", "property": "relaxed structure and formation energy", "method": {"name": "r²SCAN", "program": "dft", "known_error": "On magnetic metals in our tests, it missed measured formation enthalpies by 0.08 eV per atom and volumes by 2% on average. Its competing phases and elements may have used any of our builds. Put on one zero, their energies agreed within 0.13 meV per atom in nine of ten, but about one magnetic run in fifty ended in another state."}, "notes": ["A learned potential took the relaxation's first steps, and DFT finished it. No distortion of lower symmetry was looked for, except any that an order of spins or orbitals brings, so the crystal may be unstable against one.", "The values with spin–orbit coupling rest on a further run, with no atom moved and the spins started along c. All the others leave it out.", "The hull is built from a list of measured and predicted phases of these elements, in the same method. Most of those were relaxed by a learned potential and then loosely by DFT, which in a few left the potential's cell as it was.", "In our tests the cohesive energies of 22 transition metals missed by 0.4 eV per atom on average, and a compound carries its elements' errors in proportion.", "The states at the Fermi level are averaged over about 0.1 eV.", "The formation energy is relative to bcc Ta, ferromagnetic fcc Ni and fcc Rh.", "Our list of phases has no other structure of this formula, so none was compared.", "The magnetic orders were compared without spin–orbit coupling, which is strong on Rh, and can change which is lowest."], "caution": "Some of these results are doubtful; see the notes after them.", "structure": {"cell": {"a": 6.597}, "sites": [["Ta", "4a", 0, 0, 0], ["Ni", "16e", 0.6241, 0.6241, 0.6241], ["Rh", "4c", 0.25, 0.25, 0.25]], "relaxed_in": "r²SCAN", "before_relaxation": {"source": "a calculated one from the Alexandria database", "space_group": "F-43m", "cell": {"a": 6.662}, "sites": [["Ta", "4a", 0, 0, 0], ["Ni", "16e", 0.6245, 0.6245, 0.6245], ["Rh", "4c", 0.25, 0.25, 0.25]]}}, "values": {"formation_energy_eV_per_atom": -0.295, "energy_above_hull_meV_per_atom": 3, "cohesive_energy_eV_per_atom": 5.63, "band_gap_eV": 0.0, "states_at_fermi_level_per_eV_per_atom": 0.72, "unenhanced_sommerfeld_coefficient_mJ_per_K2_per_mol_of_atoms": 1.69, "density_g_per_cm3": 12.0, "volume_Å3_per_atom": 11.96, "magnetic_order": "ferromagnetic", "kind_of_order_is_decided_in_this_method": true, "net_moment_μB_per_formula_unit": 1.64, "formation_energy_with_spin_orbit_eV_per_atom": -0.296, "band_gap_with_spin_orbit_eV": 0.0, "states_at_fermi_level_with_spin_orbit_per_eV_per_atom": 0.75, "dimensions_of_bonding": 3, "is_polar": false, "nearest_neighbours_Å": {"Ni–Ni": 2.32, "Ni–Rh": 2.73, "Ta–Ni": 2.74}, "neighbours": {"Ta": "12 Ni at 2.74 Å and 4 Rh at 2.86 Å", "Ni": "6 Ni (3 at 2.32 and 3 at 2.35 Å), 3 Rh at 2.73 Å and 3 Ta at 2.74 Å [icosahedron]", "Rh": "12 Ni at 2.73 Å and 4 Ta at 2.86 Å"}, "lowest_mixture_of_other_formulas": [{"formula": "TaNi3", "space_group": "I4/mmm", "share_of_atoms": 0.333, "formation_energy_eV_per_atom": -0.341, "structure_is_from": "the Materials Project"}, {"formula": "TaNiRh2", "space_group": "P4/mmm", "share_of_atoms": 0.333, "formation_energy_eV_per_atom": -0.555, "structure_is_from": "Alexandria"}, {"formula": "Ni", "share_of_atoms": 0.333}], "energy_above_that_mixture_meV_per_atom": 3}, "notes_on_the_results": {"notes": ["The relaxed crystal is itself among the listed phases, one from Alexandria.", "DFT often gives a metal weak moments that the real one lacks, so this one's may not be real."]}, "run_times": {"relaxation_and_ground_state": ["The learned potential PET-OMat, first guess at the structure, which DFT may not use (6 atoms): 9 s on 4 vCPUs (AMD EPYC).", "r²SCAN single point, 11 runs: from 6 s (6 atoms, 432 k-points, light settings) to 23 s (6 atoms, 12×12×12 k-mesh, spin-polarised) on 4 vCPUs (AMD EPYC), summing to 2.3 min.", "r²SCAN single point, 2 runs (12 atoms, spin-polarised): 12 s (216 k-points, light settings) and 20 s (864 k-points) on 16 vCPUs (AMD EPYC).", "r²SCAN relaxation (6 atoms, 8×8×8 k-mesh, spin-polarised, 5 steps): 20 s on 4 vCPUs (AMD EPYC).", "r²SCAN relaxation (12 atoms, 256 k-points, spin-polarised, 5 steps): 17 s on 16 vCPUs (Intel Xeon).", "r²SCAN single point, 2 runs (12 atoms, 216 k-points, spin-polarised, light settings): 3.9 to 4.3 min each on 4 vCPUs (AMD EPYC).", "r²SCAN single point (12 atoms, 216 k-points, spin-polarised, light settings): 2.4 min on 16 vCPUs (AMD EPYC).", "r²SCAN single point with band energies (6 atoms, 12×12×12 k-mesh, bands at 108 k-points, spin-polarised): 35 s on 4 vCPUs (AMD EPYC).", "r²SCAN single point with density of states (6 atoms, 7×7×7 k-mesh, 14×14×14 k-mesh for the density of states, spin-polarised): 20 s on 4 vCPUs (AMD EPYC).", "r²SCAN+SOC single point with density of states (6 atoms, 7×7×7 k-mesh, 14×14×14 k-mesh for the density of states): 30 s on 16 vCPUs (AMD EPYC).", "Together these used 1.8 vCPU-hours."]}}